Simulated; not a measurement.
{"formula": "FeRu2O6", "space_group": "P4_2/mnm", "property": "Mössbauer parameters", "of": {"nucleus": "99Ru"}, "method": {"name": "r²SCAN", "program": "dft", "known_error": "In our tests its isomer shifts missed 11 measured ones by 0.06 mm/s on average, of a range of 1.9."}, "notes": ["The parameters are for atoms at rest. Velocities are for the γ ray of 89.4 keV. They are calculated without the U, on the structure and in the magnetic order that r²SCAN+U gave. The coupling is eQVzz, for the excited level's tabulated quadrupole moment Q of +231 mb (Stone, IAEA, INDC(NDS)-0833, 2021).", "The hyperfine field rests on the calculated magnetic order, leaves out its orbital and dipolar parts, which can be as large, and isn't given as a value. In our tests on two oxides, with parallel spins, it was 0.9 and 2.9 times the measured one.", "The isomer shift is against Ru metal, from the density at the nucleus by a straight line that is fitted to the measured shifts of 11 sites. Four of those are complex ions, which we calculated in salts of our own choice. We haven't compared this nucleus's calculated couplings with measured ones.", "The gradients are those of the magnetic state, whose order, uneven filling of the orbitals or slight distortion can give a site a gradient or an asymmetry that the structure's symmetry forbids.", "The gradient at Ru depends on how its open d shell is filled, which spin–orbit coupling, left out here, can change. In our tests on four salts of Fe with nearly degenerate d orbitals, the splittings were mostly 1.6 to 3 times too large.", "The remaining notes are on the crystal's structure and ground state.", "r²SCAN+U can choose the wrong magnetic order, or give one to a crystal that really has none."], "caution": "The crystal's structure or ground state is in some doubt; see the notes after the results.", "values": {"sites": {"Ru": {"isomer_shift_mm_per_s": -0.1, "quadrupole_coupling_mm_per_s": 0.46, "Vzz_1e21_V_per_m2": 5.99, "asymmetry": 0.8, "Vzz_axis": "at right angles to c (towards a neighbouring O)", "contact_hyperfine_field_T": null}}}, "structure": {"cell": {"a": 4.544, "c": 9.163}, "sites": [["Fe", "2a", 0, 0, 0], ["Ru", "4e", 0, 0, 0.3309], ["O", "4f", 0.3111, 0.3111, 0], ["O", "8j", 0.3001, 0.3001, 0.3307]], "relaxed_in": "r²SCAN+U (U = 2.5 eV on Fe)", "starting_structure": "a guess, made by putting other elements into another crystal's structure, and relaxing or resizing it with learned potentials"}, "ground_state": {"method": "r²SCAN+U", "program": "dft", "energy_above_hull_meV_per_atom": 0, "magnetic_order": "antiferromagnetic"}, "notes_on_the_results": {"notes": ["At Ru the calculation gives a contact hyperfine field of size 29.8 T.", "By Löwdin's projections, Ru's d orbitals hold 6.10 electrons, and dxy + dx²−y² − (dxz + dyz)/2 − dz² is +0.29, with z along the axis of Vzz. These counts move charge from anions to cations, so they compare only between sites with like neighbours, and to about 0.03 electron. A positive imbalance makes Vzz more positive, but uneven p orbitals, which aren't counted, often outweigh it.", "The remaining notes are on the crystal's structure and ground state.", "The electrons with a U may settle in several states, and this is the lowest that a search found in this cell.", "The crystal comes out as a metal with its U, which suits insulators: a U favours moments, and an order of charges or orbitals that would open a gap can be missed.", "The ground state leaves out spin–orbit coupling, which is strong on Ru, and can change or remove the moments, and with them the order and any gap."]}, "run_times": {"this_property": ["r²SCAN single point (18 atoms, 75 k-points, spin-polarised): 31 s on 4 vCPUs (AMD EPYC).", "r²SCAN single point, 2 runs (18 atoms, 486 k-points, spin-polarised): 41 to 69 s each on 16 vCPUs (AMD EPYC).", "r²SCAN single point with electric field gradients, 2 runs (18 atoms, spin-polarised): 58 s (486 k-points) and 94 s (980 k-points) on 16 vCPUs (AMD EPYC).", "Together these used 72 vCPU-minutes."]}}